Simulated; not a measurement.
{"formula": "Y2RuCuC", "space_group": "P4/mmm", "property": "Bader charges", "method": {"name": "r²SCAN, with Bader's analysis of the density", "program": "our DFT code", "known_error": "In our tests on over 100 crystals, our DFT code's and VASP's mean charges of an element differed by 0.01 e in the median, and by about 0.3 e at most, in perchlorates, where our DFT code's match a calculation with all the electrons."}, "notes": ["A Bader charge is not an oxidation state: in a salt it's usually smaller, and in an alloy it also counts how the atoms share the space.", "Our own script averages the atoms' charges, and gives any maximum of the density on a bond between two like atoms of a non-metal or metalloid to those atoms.", "Electrons between the atoms, as in an electride, count as an atom's unless the density has a maximum there."], "values": {"mean_charges_e": {"Y": 1.7, "Ru": -0.65, "Cu": -1.15, "C": -1.6}, "mean_basin_volumes_Å3": {"Y": 15.7, "Ru": 24.0, "Cu": 25.5, "C": 12.5}}, "structure": {"cell": {"a": 4.929, "c": 3.844}, "sites": [["Y", "2e", 0, 0.5, 0.5], ["Ru", "1a", 0, 0, 0], ["Cu", "1c", 0.5, 0.5, 0], ["C", "1b", 0, 0, 0.5]], "relaxed_in": "r²SCAN", "starting_structure": "a calculated one from the Alexandria database"}, "ground_state": {"method": "r²SCAN", "program": "our DFT code", "energy_above_hull_meV_per_atom": 17, "magnetic_order": "none"}, "run_times": {"this_property": ["Our DFT code, r²SCAN single point with Bader charges (5 atoms, 882 k-points): 11 s on 4 vCPUs (AMD EPYC)."]}}